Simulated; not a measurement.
{"formula": "Rb3SnBr6", "space_group": "R-3", "property": "refractive index and optical absorption", "method": {"name": "r²SCAN+rVV10 by independent particles, moved to HSE06's gap, without excitons, local fields, phonons or spin–orbit coupling", "program": "dft", "known_error": "In our tests on 54 crystals with direct gaps over 1.2 eV, it missed the refractive index measured below the gap by 3% on average, while Abbe numbers were about a quarter too high, and absorption near the edge was often only half the measured."}, "notes": ["The onsets share the error of HSE06's gap. In our tests on 31 oxides and halides of Zn, Cd, Ga, In, Ge, Sn or Sb, HSE06's gap was nearly always narrower than the measured one, by 0.55 eV on average.", "Coordinates of k are in the reciprocal axes of the conventional cell."], "caution": "The crystal's structure or ground state is in some doubt; see the notes after the results.", "structure": {"cell": {"a": 13.153, "c": 15.337}, "sites": [["Rb", "18f", 0.0158, 0.3897, 0.2527], ["Sn", "3a", 0, 0, 0], ["Sn", "3b", 0, 0, 0.5], ["Br", "18f", 0.023, 0.195, 0.3892], ["Br", "18f", 0.0392, 0.8605, 0.8998]], "relaxed_in": "r²SCAN+rVV10", "starting_structure": "a calculated one from the Alexandria database"}, "values": {"refractive_index_at_long_wavelengths": 1.82, "electronic_permittivity": 3.3, "refractive_index_at_589_nm": 1.84, "refractive_index_at_589_nm_by_polarisation": {"across c": 1.85, "along c": 1.82}, "birefringence_at_long_wavelengths": 0.002, "birefringence_at_589_nm": 0.032, "abbe_number": null, "onset_of_direct_absorption_at_1_per_μm_eV": 1.27, "onset_above_band_gap_eV": 0.21, "onset_of_direct_absorption_at_10_per_μm_eV": 3.72, "direct_absorption_at_589_nm_per_μm": 0, "efficiency_of_an_ideal_solar_cell_0.5_μm_thick_by_direct_absorption_percent": 4.8}, "ground_state": {"method": "r²SCAN+rVV10", "program": "dft", "energy_above_hull_meV_per_atom": 48, "magnetic_order": "none"}, "notes_on_the_results": {"notes": ["Every transition is moved up by 0.55 eV, which makes the least direct gap 1.27 eV, as in HSE06. The band gap in HSE06 is 1.06 eV, and without phonons nothing is absorbed between the two.", "The transition across r²SCAN+rVV10's least direct gap, at the zone-boundary point k = (0.5, 0, 0.5), is weak: its Kane energy 2|p|²/m is 0.04 eV, as a mean over polarisations (0.03 across c and 0.05 along c). No transition at that point up to 3.0 eV higher has a mean Kane energy of 1 eV.", "Up to 8 eV, the mean ε₂, smoothed by 0.1 eV, has peaks of 0.71 at 3.7 eV, 3.4 at 4.5 eV, 5.9 at 6.0 eV and 3.5 at 7.6 eV.", "The mean index rises by 0.1026 from 656 to 486 nm, for an Abbe number of 8.2, which doesn't count, since the crystal absorbs at or near those wavelengths.", "Sunlight (AM1.5G) offers 45.4 mA/cm² above the band gap of 1.06 eV, of which a film 500 nm thick on a mirror, with no reflection at its front, absorbs 7.2 by direct transitions. With only the radiative loss of a perfect absorber with that gap, a film's efficiency would be 4.8%.", "The remaining notes are on the crystal's structure and ground state.", "At its size, the gap in r²SCAN+rVV10 is typically 20 to 40% too narrow, by our tests, and can be under half the real one."]}, "run_times": {"this_property": ["HSE06 single point with band energies (20 atoms, 3×3×3 k-mesh, bands at 3 k-points): 62 s on 32 vCPUs (Intel Xeon).", "r²SCAN+rVV10 single point with independent-particle optics (20 atoms, 54 k-points, 211 bands, k·p interpolation between the k-points): 88 s on 16 vCPUs (Intel Xeon).", "r²SCAN+rVV10 single point with independent-particle optics (20 atoms, 54 k-points, 1 k-point for the optics, 35 empty bands): 13 s on 16 vCPUs (AMD EPYC).", "Together these used 60 vCPU-minutes."]}}